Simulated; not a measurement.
{"formula": "NaEu2Se3", "space_group": "Immm", "property": "relaxed structure and formation energy", "method": {"name": "r²SCAN+rVV10", "program": "dft"}, "notes": ["A learned potential took the relaxation's first steps, and DFT finished it. No distortion of lower symmetry was looked for, except any that an order of spins or orbitals brings, so the crystal may be unstable against one.", "The hull is built from a list of measured and predicted phases of these elements, in the same method. Most of those were relaxed by a learned potential and then loosely by DFT, which in a few left the potential's cell as it was.", "The states at the Fermi level are averaged over about 0.1 eV.", "A label such as Se1 counts that element's sites, in the structure's order.", "r²SCAN can make the volume of a compound of divalent Eu 5% too small."], "caution": "Some of these results are doubtful; see the notes after them.", "values": {"formation_energy_eV_per_atom": -2.008, "energy_above_hull_meV_per_atom": 0, "cohesive_energy_eV_per_atom": 4.35, "band_gap_eV": 0.0, "states_at_fermi_level_per_eV_per_atom": 1.16, "unenhanced_sommerfeld_coefficient_mJ_per_K2_per_mol_of_atoms": 2.74, "density_g_per_cm3": 5.78, "volume_Å3_per_atom": 26.98, "magnetic_order": "ferromagnetic", "kind_of_order_is_decided_in_this_method": true, "net_moment_μB_per_formula_unit": 13.0, "dimensions_of_bonding": 3, "is_polar": false, "nearest_neighbours_Å": {"Eu–Se": 2.96, "Na–Se": 2.98}, "neighbours": {"Na": "6 Se (2 at 2.98 and 4 at 3.07 Å) [NaSe₆ octahedron]", "Eu": "6 Se (2 at 2.96 and 4 at 2.99 Å) [EuSe₆ octahedron]", "Se1": "2 Na at 2.98 Å and 4 Eu at 2.99 Å", "Se2": "4 Eu (2 at 2.96 and 2 at 2.99 Å) and 2 Na at 3.07 Å"}, "lowest_mixture_of_other_formulas": [{"formula": "NaEu4Se5", "space_group": "C2/m", "share_of_atoms": 0.833, "formation_energy_eV_per_atom": -2.18, "structure_is_by_analogy": true}, {"formula": "Na2Se2", "space_group": "P6_3/mmc", "share_of_atoms": 0.167, "formation_energy_eV_per_atom": -0.987, "structure_is_from": "the Materials Project"}], "energy_above_that_mixture_meV_per_atom": -26}, "structure": {"cell": {"a": 4.264, "b": 5.967, "c": 12.725}, "sites": [["Na", "2a", 0, 0, 0], ["Eu", "4i", 0, 0, 0.3355], ["Se", "2d", 0.5, 0, 0.5], ["Se", "4j", 0.5, 0, 0.174]], "relaxed_in": "r²SCAN+rVV10", "before_relaxation": {"source": "a calculated one, made by putting other elements into a structure from the Materials Project or the Crystallography Open Database and relaxing it with the learned potential PET-OMat", "space_group": "Immm", "cell": {"a": 4.285, "b": 6.019, "c": 12.958}, "sites": [["Na", "2a", 0, 0, 0], ["Eu", "4i", 0, 0, 0.3359], ["Se", "2d", 0.5, 0, 0.5], ["Se", "4j", 0.5, 0, 0.1756]]}}, "notes_on_the_results": {"notes": ["Through its 6 Se, Na shares edges with 2 Na and 10 Eu, and corners with 2 Na (Na–Se–Na 180°) and 4 Eu. Through its 6 Se, Eu shares edges with 5 Na and 7 Eu, and corners with 2 Na and 4 Eu (Eu–Se–Eu 175 to 180°).", "The formation energy is relative to bcc Na, distorted bcc Eu (antiferromagnetic in r²SCAN+rVV10) and trigonal Se.", "Another structure of this formula, one built by analogy with a form of NaSm₂Se₃, in space group C2/c, is level with the crystal, and has nearly the same volume.", "The relaxed crystal is itself among the listed phases, one built by analogy with a form of NaSm₂Se₃.", "It has no gap, as the valence and conduction bands overlap, by at least 0.39 eV. r²SCAN puts europium's filled 4f states too high, which often closes a gap, and then makes its magnetic order unreliable. In that functional the crystal's electrons nearly fill whole bands, so the real one may well be a semiconductor.", "r²SCAN+rVV10 can choose the wrong magnetic order in a metal."], "on_the_method": {"known_error": "On compounds with a large volume per atom in our tests, it missed measured formation enthalpies by 0.06 eV per atom and volumes by 1.7% on average. Its competing phases and elements may have used any of our builds. Put on one zero, their energies agreed within 0.13 meV per atom in nine of ten, but about one magnetic run in fifty ended in another state."}}, "run_times": {"relaxation_and_ground_state": ["r²SCAN+rVV10 single point, 4 runs (6 atoms, spin-polarised): from 13 s (64 k-points) to 24 s (320 k-points, light settings) on 4 vCPUs (Intel Xeon), summing to 73 s.", "r²SCAN+rVV10 single point, 17 runs (spin-polarised): from 7 s (6 atoms, 432 k-points, light settings) to 64 s (24 atoms, 144 k-points) on 16 vCPUs, summing to 6.4 min.", "r²SCAN+rVV10 relaxation, 3 runs (spin-polarised): from 8 s (6 atoms, 240 k-points, 5 steps) to 2.1 min (24 atoms, 144 k-points, 4 steps) on 16 vCPUs, summing to 3.1 min.", "r²SCAN+rVV10 single point with band energies, 2 runs (6 atoms, 576 k-points, spin-polarised): 12 s (bands at 8 k-points) and 21 s (bands at 210 k-points) on 16 vCPUs (Intel Xeon).", "Together these used 2.8 vCPU-hours."]}}